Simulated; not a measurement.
{"formula": "K4Ce3AcSe8", "space_group": "R-3m", "property": "orbital make-up of the electronic states", "method": {"name": "r²SCAN+rVV10, with Löwdin's projections of the states", "program": "our DFT code", "known_error": "In our tests on 61 crystals, our DFT code and VASP agreed within 0.05 eV on a centre and 1 point on a share nine times in ten, but another choice of orbitals often changes a share by 10 to 60% of itself, and typically moves a centre by 0.1 eV, or by 0.3 for an early metal's d and 0.7 for a metal's p."}, "notes": ["Our DFT code projects the states on free atoms' orbitals, made orthogonal by Löwdin's method, and our own script averages over energy, so counts and shares are approximate.", "A shell's centre is the mean energy of the middle 80% of its filled states, over all its element's atoms, and its marks are the means around their 10% and 90% points. Its count includes its share of the bonds, so a formally empty shell has one too.", "Energies are from the valence-band top, and states are counted down to −12 eV, or −17 for K 3p, Ce 5d, Ac 6d and Se 4p. A shell may have gaps between its marks, so its centre is a mean and needn't be a level. Weight in a distant band can pull a mark far out, and the centre too.", "The shares of the highest filled and the lowest empty state are means over any states that are degenerate with them. Those within 0.3 eV can differ, since a flatter band nearby can outweigh that state.", "The rest of the states lies in shells that aren't named, such as most elements' outer s, or in no orbital, as between the atoms. Most metals' empty p shells aren't projected on, so their neighbours' counts and shares take in part of that weight.", "The d shells of Ce and Ac are wide enough to take in part of the neighbours' states, so their weight in the filled states can be too high.", "The f shell of Ac is empty in the free atom, so its count is mixed in from other states, and its weight in the filled states depends much on the projection.", "These states are calculated without spin–orbit coupling, which would split Ce 4f and Se 4p.", "The remaining notes are on the crystal's structure and ground state.", "r²SCAN leaves the 4f electron of trivalent Ce at the Fermi level, which can make an insulator a metal. A partly filled 4f shell has several states in r²SCAN, and a calculation can end in one that is up to 0.1 eV per atom above the lowest.", "r²SCAN+rVV10 can choose the wrong magnetic order, or give one to a crystal that really has none."], "caution": "The crystal's structure or ground state is in some doubt; see the notes after the results.", "structure": {"cell": {"a": 8.831, "c": 22.626}, "sites": [["K", "3a", 0, 0, 0], ["K", "9e", 0.5, 0, 0], ["Ce", "9d", 0.5, 0, 0.5], ["Ac", "3b", 0, 0, 0.5], ["Se", "6c", 0, 0, 0.2375], ["Se", "18h", 0.1622, 0.8378, 0.0943]], "relaxed_in": "r²SCAN+rVV10", "starting_structure": "a calculated one from the Alexandria database"}, "values": {"filled_shells": {"K 3p": {"electrons_per_atom": 6.0, "centre_eV": -14.27, "lower_mark_eV": -14.4, "upper_mark_eV": -14.0}, "Ce 5d": {"electrons_per_atom": 1.7, "centre_eV": null, "lower_mark_eV": null, "upper_mark_eV": -2.3}, "Ce 4f": {"electrons_per_atom": 1.2, "centre_eV": -0.23, "lower_mark_eV": -2.0, "upper_mark_eV": 0.0}, "Ac 6d": {"electrons_per_atom": 1.8, "centre_eV": null, "lower_mark_eV": null, "upper_mark_eV": -2.3}, "Ac 5f": {"electrons_per_atom": 0.4, "centre_eV": -2.3, "lower_mark_eV": -3.3, "upper_mark_eV": -1.7}, "Se 4p": {"electrons_per_atom": 4.8, "centre_eV": -2.55, "lower_mark_eV": -3.4, "upper_mark_eV": -1.8}}, "shares_within_0.3_eV_of_the_valence_band_top_percent": {"Ce 4f": 99}, "shares_within_0.3_eV_of_the_conduction_band_bottom_percent": {"Ce 4f": 90, "Ce 5d": 4, "Se 4p": 2, "Ac 6d": 1, "the rest": 2}, "shares_of_the_highest_filled_state_percent": {"Ce 4f": 100}, "shares_of_the_lowest_empty_state_percent": {"Ce 4f": 92, "Ac 6d": 3, "Ce 5d": 3, "the rest": 1}, "other_spins_edge_below_the_valence_band_top_eV": 0.02, "other_spins_edge_above_the_conduction_band_bottom_eV": 0.05, "top_and_bottom_have_opposite_spins": false}, "ground_state": {"method": "r²SCAN+rVV10", "program": "our DFT code", "energy_above_hull_meV_per_atom": 4, "magnetic_order": "ferrimagnetic", "kind_of_order_is_decided_in_this_method": false}, "notes_on_the_results": {"notes": ["Part of Ce 5d lies far down, among the s bands, which pull its lower mark down to −11.3 eV, and can pull its centre too, which comes out at −3.61 eV, so neither is given as a value.", "Part of Ac 6d lies far down, among the s bands, which pull its lower mark down to −12.6 eV, and can pull its centre too, which comes out at −4.09 eV, so neither is given as a value.", "The highest energy at which K 3p holds most of the states is −14.03 eV, and the next band begins 0.95 eV above that.", "The remaining notes are on the crystal's structure and ground state.", "The magnetic order is undecided, since the lowest states are too close to rank with confidence.", "Beside the open 4f shell of trivalent Ce, the gap in r²SCAN+rVV10 usually opens at the 4f levels, and one of this size was typically a third of HSE06's in our tests."]}, "run_times": {"this_property": ["Our DFT code, r²SCAN+rVV10 single point with density of states (16 atoms, 4×4×4 k-mesh, 8×8×8 k-mesh for the density of states, spin-polarised): 7.5 min on 16 vCPUs (Intel Xeon)."]}}